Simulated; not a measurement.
{"formula": "NbCoPt6", "space_group": "C2/m", "property": "magnetic ground state among collinear orders", "method": {"name": "r²SCAN", "program": "dft", "known_error": "On metals of V to Ni other than oxides and halides in our tests, it told rightly whether a magnet has a net moment or is an antiferromagnet in 82 of 96, made strong magnets' net moments 14% too large on average, and gave moments to 13 of 22 that have no magnetic order. Its competing phases and elements may have used any of our builds. Put on one zero, their energies agreed within 0.13 meV per atom in nine of ten, but about one magnetic run in fifty ended in another state."}, "notes": ["The moments are spins alone, and a site's is that within a sphere whose radius is about 0.4 of its atom's shortest bond.", "A label such as Pt1 counts that element's sites, in the structure's order.", "The values with spin–orbit coupling rest on a further run, with no atom moved and the spins started along c. All the others leave it out.", "The polarisation is averaged over about 0.1 eV.", "Moments that are too large can reverse the polarisation's sign, as they do in iron.", "r²SCAN puts the magnetic metals Cr, Fe and Co too low in energy beside many of their compounds, so one that has been made can seem unstable, most of all where that element is among its competing phases.", "In our tests r²SCAN made most magnetic metals' net moments too large, a few by over half. A weak moment can be several times too large, and even a large one may not be real."], "caution": "Some of these results are doubtful; see the notes after them.", "structure": {"cell": {"a": 8.848, "b": 3.898, "c": 7.824, "beta": 116.32}, "sites": [["Nb", "2a", 0, 0, 0], ["Co", "2c", 0, 0, 0.5], ["Pt", "4i", 0.2495, 0, 0.8728], ["Pt", "4i", 0.2517, 0, 0.3779], ["Pt", "4i", 0.499, 0, 0.7503]], "relaxed_in": "r²SCAN", "starting_structure": "a calculated one from the Alexandria database"}, "values": {"magnetic_order": "ferromagnetic", "kind_of_order_is_decided_in_this_method": true, "net_moment_μB_per_formula_unit": 2.51, "magnetisation_T": 0.24, "site_moments_μB": {"Co": 2.26, "Pt1": 0.06, "Pt2": 0.11, "Pt3": 0.04}, "spin_polarisation_at_fermi_level_percent": 9, "with_spin_orbit": {"sizes_of_spin_moments_μB": {"Co": 2.24}, "net_spin_moment_μB_per_formula_unit": 2.47}, "without_it_on_the_same_k_points": {"sizes_of_spin_moments_μB": {"Co": 2.25}, "net_spin_moment_μB_per_formula_unit": 2.46}, "list_of_orders": [{"order": "parallel spins", "energy_meV_per_magnetic_atom": 0}, {"order": "spins opposed in none of the Co–Co pairs at 3.90 Å, none at 4.83 Å and half at 7.34 Å", "energy_meV_per_magnetic_atom": 7.8}, {"order": "spins opposed in none of the Co–Co pairs at 3.90 Å, half at 4.83 Å and 1/4 at 7.34 Å", "energy_meV_per_magnetic_atom": 22}, {"order": "spins opposed in half of the Co–Co pairs at 3.90 Å, 3/4 at 4.83 Å and 1/4 at 7.34 Å", "energy_meV_per_magnetic_atom": 49}, {"order": "spins opposed in all of the Co–Co pairs at 3.90 Å, half at 4.83 Å and half at 7.34 Å", "energy_meV_per_magnetic_atom": 62}]}, "ground_state": {"method": "r²SCAN", "program": "dft", "energy_above_hull_meV_per_atom": 28}, "notes_on_the_results": {"notes": ["By their coarse meshes of k-points, the list's energies can be several meV off.", "This is the lowest state found from eight collinear starts. The list's distances and energies, per Co, are from rougher runs with fewer k-points, on the structure relaxed from parallel spins. With the two compared states relaxed and with the full k-points, the best other state lies 5.7 meV per Co higher. The list leaves out further states, from +63 up."]}}